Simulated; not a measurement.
{"title": "First ligand exchange, on amorphous SiO₂ with 4.1 OH per nm²: SiMe₂(NMe₂)₂ binds at O–H and loses Me as CH₄", "sort": "first ligand exchange", "process": "Steps of this sort occur in an inhibitor's adsorption for area-selective deposition. These molecules and this surface are one of many combinations that were calculated for comparison, and need not be a working process.", "equation": "O–H* + SiMe₂(NMe₂)₂ → O–SiMe(NMe₂)₂* + CH₄", "notation": "A star marks what is bound to the surface. Me is methyl and NMe₂ is dimethylamido.", "surface": "amorphous SiO₂ with 4.1 OH per nm²", "molecules": ["SiMe₂(NMe₂)₂, bis(dimethylamino)dimethylsilane", "CH₄, methane"], "series": [{"series": "on several surfaces: SiMe₂(NMe₂)₂ binds at X–H and loses Me as CH₄", "what_changes": "the surface", "here": "amorphous SiO₂ with 4.1 OH per nm²"}, {"series": "on amorphous SiO₂ with 4.1 OH per nm²: Si(NMe₂)₂L₂ binds at O–H and loses L as HL", "what_changes": "the ligand L", "here": "Me"}, {"series": "on amorphous SiO₂ with 4.1 OH per nm²: a precursor of Si binds at O–H and loses Me as CH₄", "what_changes": "the rest of the precursor", "here": "SiMe₂(NMe₂)₂"}, {"series": "on amorphous SiO₂ with 4.1 OH per nm²: SiMe₂(NMe₂)₂ binds at O–H and loses L as HL", "what_changes": "which ligand L reacts", "here": "Me"}], "method": {"slab": "The slab was cut from a glass that the learned potential PET-MAD-S 1.6 quenched from the melt, and that r²SCAN+rVV10 relaxed to zero stress. Its lower part is held, and the cut bonds there are capped with H or OH. That potential chose which silanols to condense, and annealed the top, and r²SCAN+rVV10 then chose among several forms. This is one patch of 1.5 nm² of one glass, whose sites differ from each other and from other patches'. It has strained small rings, and hollows about 5 Å deep. For this record DFT relaxed all but the 34 held atoms of the slab's 101 (Si₂₉H₁₂O₆₀), in a periodic cell of 12.05 by 12.04 Å at 91° (1.45 nm²) that is 27.5 Å high.", "dft": "Plane-wave PAW DFT in our DFT code, with a cutoff of 540 eV (around which the plane waves fade out), the Γ point alone, Gaussian smearing of 0.01 eV and a dipole correction. Each gas is one molecule in a box, at the same cutoff. Structures were converged on r²SCAN+rVV10's own forces, to 0.03 eV/Å unless a doubt says otherwise, by our optimiser, in which a learned potential only chooses the next point. Each energy is then a single point with a search for lower electronic states, magnetic ones included. The values in HSE06-D3(BJ), rev-vdW-DF2, RPBE and ωB97M-V are such single points on r²SCAN+rVV10's structures, and not those methods' own minima or saddles. RPBE has no dispersion term, so can put a state that dispersion binds, as it does a large adsorbed molecule, far too high.", "search": "Paths were searched with the potential PET-MAD (PET-MAD-S 1.6, learned from r²SCAN without spin), with D3(BJ) added. From 14 choices of reacting atoms it relaxed 423 poses with the bonds half made, tried to climb from 55 of them to saddles, and drove the bonds from 30 other starts, and found 67 paths, repeats included. The choices were of these sorts: at an OH bonded to one Si, with that group's own hydrogen; at an OH bonded to one Si, whose proton is passed on by an OH bonded to one Si. A second learned potential made 191 further searches for saddles and relaxed 200 poses of the adsorbed gas. 6 of the lowest paths were then tried in DFT. A path, or another reaction altogether, may exist.", "warnings": "The optimiser's points go through the program's interface for dynamics, which can warn of a trajectory's energy whenever the search jumps to an unrelated structure. A real change of electronic state at a given structure shows against its single point, and is then listed as a doubt."}, "known_errors": ["This sort of step missed our check against measurements. Against 4 measured apparent activation energies, of silanes with silica's OH and of water with Al–CH₃, with zero-point terms added, r²SCAN+rVV10 was off by 0.27 eV on average (31% of their mean size), and too low in 2. On the same structures the error was 0.26 eV (30%) in HSE06-D3(BJ), 0.28 eV (33%) in rev-vdW-DF2, 0.48 eV (56%) in RPBE. Of 5 differences over 0.3 eV between those cases, r²SCAN+rVV10 had the right sign in 3, and was off by 0.45 eV (55%) on average. One reference was measured in supercritical CO₂, and one is our slope through two measured rates. No barrier of a metal precursor, or on a nitride, was checked. As a rough test of energies, one molecule's ligand exchanges in r²SCAN+rVV10 released this share of a whole cycle's measured heat, which includes the film's condensation: 72% for Al₂O₃.", "In 97 random steps of this kind, searched with one potential, a second search with twice the tries found a path more than 0.1 eV lower, or one with no barrier, in 16, where barriers averaged 0.9 eV. Three slower ones hadn't ended, and neither search can find a mechanism that wasn't among its routes.", "On our structures, mostly of non-metals, VASP's single points repeated 133 of r²SCAN+rVV10's barriers to 0.008 eV on average (1% of their mean size), and 159 reaction energies to 0.012 eV (1%). A finer k-mesh moved such values by under 0.01 eV on average (under 1%), and by 0.17 eV at most.", "Energies are electronic ones, extrapolated to no smearing, with no zero-point, thermal or entropy terms and no spin–orbit coupling. They hold for this slab and coverage, and the slab's size wasn't varied for this case."], "doubts": ["Some of these results are doubtful; see the notes after them."], "reacting_bonds": {"where_the_product's_search_began": "at an OH bonded to one Si, with that group's own hydrogen", "bonds_to_form": ["H93–C103", "Si102–O92"], "bonds_to_break": ["O92–H93", "Si102–C103"]}, "outcome": "No path for this step was found, so the barrier is unknown. One search ended thus: “It reacted in another way first.” The product is the lowest that a separate search with the potential found, relaxed by DFT.", "values": [{"quantity": "barrier", "definition": "No path was found.", "eV": null}, {"quantity": "adsorption energy", "definition": "The energy of the adsorbed complex less that of the reactants apart. It's negative where the gas binds, before it reacts. Places near the reacting sites were searched, and DFT also began from the lowest pose of a separate search over the whole face.", "eV": {"r²SCAN+rVV10": -1.3, "HSE06-D3(BJ)": -1.28, "rev-vdW-DF2": -1.23, "RPBE": -0.18, "ωB97M-V": -1.21}, "agreement": "The slab's 4 methods with dispersion agree on the sign, and span 0.09 eV, or 7% of r²SCAN+rVV10's value. RPBE, without dispersion, has the same sign as r²SCAN+rVV10."}, {"quantity": "reaction energy", "definition": "The energy of the products apart less that of the reactants apart. It's negative where the step releases energy.", "eV": {"r²SCAN+rVV10": -2.22, "HSE06-D3(BJ)": -2.18, "rev-vdW-DF2": -2.08, "RPBE": -1.09, "ωB97M-V": -2.21}, "agreement": "The slab's 4 methods with dispersion agree on the sign, and span 0.14 eV, or 6% of r²SCAN+rVV10's value. RPBE, without dispersion, has the same sign as r²SCAN+rVV10."}], "states": {"about": "All of these are r²SCAN+rVV10's, unless a key names another method. An atom's number is its place in the cell, and a bonded neighbour is any atom within about 1.3 times the sum of the covalent radii, which at a saddle can be a mere contact. Energies count from the surface before the step, with any arriving gas far away. Stiff vibrations are the harmonic ones above 1300 cm⁻¹, of the atoms around the reacting bonds alone. A slab's gap and edges are those of the whole thin slab at its k-points, surface states and underside included, so they aren't the material's own. Where a molecule has no bound empty level, its LUMO is a state of its box. The dipole is the whole cell's, and is positive where its positive end is on top.", "in_order": [{"state": "the surface before the step", "is": "a minimum", "lengths_Å": {"O92–H93": 0.96}, "stiff_vibrations_per_cm": [3892], "bonded_neighbours_Å": {"O92": "H93 0.96, Si71 1.62", "H93": "O92 0.96"}, "bader_charges_e": {"O92": -1.44, "H93": 0.61}, "gap_eV": {"r²SCAN+rVV10": 6.22, "HSE06-D3(BJ)": 7.34}, "band_edges_from_the_vacuum_eV": {"r²SCAN+rVV10": {"highest_filled": -8.15, "lowest_empty": -1.93}, "HSE06-D3(BJ)": {"highest_filled": -9.09, "lowest_empty": -1.75}}, "dipole_e_Å": -0.49}, {"state": "the arriving gas", "is": "a molecule of SiC₆H₁₈N₂", "lengths_Å": {"Si102–C103": 1.87}, "bonded_neighbours_Å": {"Si102": "N112 1.72, N121 1.72, C103 1.87, C107 1.87", "C103": "H104 1.09, H106 1.09, H105 1.09, Si102 1.87"}, "bader_charges_e": {"Si102": 3.08, "C103": -0.73}, "homo_lumo_gap_eV": {"r²SCAN+rVV10": 4.71, "HSE06-D3(BJ)": 5.07}}, {"state": "the adsorbed complex", "is": "a minimum off the path, the lowest that was found with the gas whole, which may lie at another site", "energy_eV": -1.3, "lengths_Å": {"Si102–C103": 1.86, "N121–H101": 1.59, "N112–H93": 1.72}, "bonded_neighbours_Å": {"H93": "O92 1.00", "H101": "O100 1.04", "Si102": "N112 1.75, N121 1.77, C103 1.86, C107 1.86", "C103": "H105 1.09, H106 1.09, H104 1.09, Si102 1.86", "N112": "C111 1.47, C113 1.47, Si102 1.75", "N121": "C120 1.47, C122 1.48, Si102 1.77"}, "bader_charges_e": {"H93": 0.63, "H101": 0.63, "Si102": 3.06, "C103": -0.77, "N112": -1.5, "N121": -1.48, "sum over the atoms from the gas": 0.17}, "gap_eV": {"r²SCAN+rVV10": 4.89, "HSE06-D3(BJ)": 5.79}, "dipole_e_Å": 0.17}, {"state": "the surface after the step", "is": "a minimum", "lengths_Å": {"Si102–O92": 1.64}, "stiff_vibrations_per_cm": [1452, 1456, 3030, 3103, 3110], "bonded_neighbours_Å": {"O92": "Si71 1.60, Si102 1.64", "Si102": "O92 1.64, N121 1.70, N112 1.76, C107 1.85"}, "bader_charges_e": {"O92": -1.69, "Si102": 3.18}, "gap_eV": {"r²SCAN+rVV10": 4.01, "HSE06-D3(BJ)": 4.93}, "band_edges_from_the_vacuum_eV": {"r²SCAN+rVV10": {"highest_filled": -5.49, "lowest_empty": -1.47}, "HSE06-D3(BJ)": {"highest_filled": -6.17, "lowest_empty": -1.24}}, "dipole_e_Å": -0.14}, {"state": "the leaving gas", "is": "a molecule of CH₄", "lengths_Å": {"H93–C103": 1.09}, "bonded_neighbours_Å": {"H93": "C103 1.09", "C103": "H105 1.09, H104 1.09, H93 1.09, H106 1.09"}, "bader_charges_e": {"H93": -0.01, "C103": 0.02}, "homo_lumo_gap_eV": {"r²SCAN+rVV10": 9.74, "HSE06-D3(BJ)": 10.18}}]}, "structures": {"about": "Positions in Å of the reacting groups and the atoms that hold them, with the vacuum along +z. The slab is periodic in its plane, so two bonded atoms may be printed a cell apart. The minima and saddles are r²SCAN+rVV10's.", "the surface before the step": "Si71 10.31 0.70 14.47; O92 11.26 0.96 15.75; H93 11.18 0.39 16.52", "the surface after the step": "Si71 10.32 0.75 14.50; O92 11.22 0.97 15.80; Si102 12.34 1.56 16.84; C107 12.48 0.34 18.22; H108 11.50 0.17 18.67; H109 13.16 0.68 19.01; H110 12.84 -0.62 17.86; C111 12.54 3.80 18.33; N112 11.68 3.12 17.36; C113 10.29 3.09 17.84; H114 12.48 3.35 19.33; H115 13.58 3.78 18.00; H116 12.24 4.85 18.43; H117 10.20 2.56 18.80; H118 9.64 2.61 17.12; H119 9.94 4.11 18.01; C120 14.01 3.02 15.25; N121 13.84 1.88 16.13; C122 15.11 1.32 16.58; H123 13.06 3.28 14.78; H124 14.72 2.79 14.46; H125 14.39 3.91 15.78; H126 14.95 0.42 17.18; H127 15.68 2.04 17.19; H128 15.73 1.06 15.73"}, "notes_on_the_results": {"doubts": ["One of the potential's lowest adsorbed complexes reacted as DFT relaxed it, by this step or another, so there may be a way with no barrier, or a deeper well before the saddle."]}, "run_times": ["search for the step's paths with the learned potential PET-MAD and D3(BJ), 2 runs (128 atoms): 9,496 to 13,751 s each on 16 vCPUs (AMD EPYC).", "first guesses at the step's saddles with the learned potential PET-MAD and D3(BJ), 2 runs (128 atoms): 378 to 532 s each on 16 vCPUs (AMD EPYC, Intel Xeon).", "searches for saddles and their ends with a learned potential, and not DFT, 6 runs (128 atoms): 31 to 499 s each on one shared H100.", "turning groups about their bonds, with no energies, 2 runs: 3 to 4 s each on 4 vCPUs (AMD EPYC).", "relaxations with a learned potential, and not DFT, 3 runs (123 to 128 atoms): 35 to 83 s each on one shared H100.", "checks of the proposed structures with the learned potential PET-MAD and D3(BJ), 3 runs (128 atoms): 131 to 424 s each on 8 vCPUs (AMD EPYC).", "r²SCAN+rVV10 relaxation in our DFT code, with the learned potential PET-MAD choosing the steps, 14 runs (101 to 128 atoms): 30 to 551 s each on 16 vCPUs (AMD EPYC, AMD EPYC 9755, Intel Xeon).", "r²SCAN+rVV10 single point in our DFT code, with a search for lower electronic states, 14 runs (101 to 128 atoms): 40 to 96 s each on 16 vCPUs (AMD EPYC, AMD EPYC 9755).", "r²SCAN+rVV10 relaxation of a molecule in our DFT code, with the learned potential PET-MAD choosing the steps, 3 runs (5 to 27 atoms): 16 to 38 s each on 8 vCPUs (AMD EPYC).", "r²SCAN+rVV10 single point of a molecule in our DFT code, with a search for lower electronic states, 3 runs (5 to 27 atoms): 15 to 40 s each on 8 vCPUs (AMD EPYC).", "r²SCAN+rVV10 search for saddles and their ends in our DFT code, with the learned potential PET-MAD choosing the steps, 2 runs (128 atoms): 7,885 to 9,406 s each on 16 vCPUs (AMD EPYC).", "search for the lowest product with the learned potential PET-MAD and D3(BJ) (128 atoms): 1,039 s on 16 vCPUs (AMD EPYC).", "rev-vdW-DF2 single point of a molecule in our DFT code, with a search for lower electronic states, 2 runs (5 to 27 atoms): 13 to 29 s each on 8 vCPUs (AMD EPYC).", "RPBE single point of a molecule in our DFT code, with a search for lower electronic states, 2 runs (5 to 27 atoms): 7 to 18 s each on 8 vCPUs (AMD EPYC).", "HSE06-D3(BJ) single point of a molecule in our DFT code, with a search for lower electronic states (27 atoms): 12 s on one H200.", "ωB97M-V single point of a molecule in our DFT code, with a search for lower electronic states (27 atoms): 15 s on one H200.", "HSE06-D3(BJ) single point of a molecule in our DFT code, with a search for lower electronic states (5 atoms): 13 s on 8 vCPUs (AMD EPYC).", "ωB97M-V single point of a molecule in our DFT code, with a search for lower electronic states (5 atoms): 31 s on 8 vCPUs (AMD EPYC).", "rev-vdW-DF2 single point in our DFT code, with a search for lower electronic states, 3 runs (101 to 128 atoms): 30 to 77 s each on 16 vCPUs (AMD EPYC, AMD EPYC 9755).", "RPBE single point in our DFT code, with a search for lower electronic states, 3 runs (101 to 128 atoms): 18 to 57 s each on 16 vCPUs (AMD EPYC, AMD EPYC 9755).", "HSE06-D3(BJ) single point in our DFT code, with a search for lower electronic states, 2 runs (101 to 123 atoms): 15 s each on one H200.", "ωB97M-V single point in our DFT code, with a search for lower electronic states, 2 runs (101 to 123 atoms): 30 to 32 s each on one H200.", "r²SCAN+rVV10 force constants by finite differences in our DFT code, 3 runs (101 to 128 atoms): 181 to 1,775 s each on 16 vCPUs (AMD EPYC, AMD EPYC 9755, Intel Xeon).", "r²SCAN+rVV10 force constants by finite differences in our DFT code, 2 runs (5 to 27 atoms): 55 to 782 s each on 8 vCPUs (AMD EPYC).", "HSE06-D3(BJ) single point in our DFT code, with a search for lower electronic states (128 atoms): 436 s on 16 vCPUs (AMD EPYC 9755).", "ωB97M-V single point in our DFT code, with a search for lower electronic states (128 atoms): 1,062 s on 16 vCPUs (AMD EPYC 9755)."]}